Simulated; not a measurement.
{"formula": "BaV2O6·H2O", "space_group": "P2_12_12_1", "property": "relaxed structure and ground state", "method": {"name": "PBE", "program": "VASP 6.6.1", "in_general": "The crystal is relaxed with density functional theory in VASP, a plane-wave PAW code, using PBE, a GGA functional, with spin. DFT starts from a learned potential's guess (PET-MAD or PET-OMat) where that lies near the starting structure, and from the starting structure too where the guess goes far. A few collinear magnetic orders are tried wherever a moment survives, and the relaxation keeps the starting symmetry unless such an order lowers it. All this is at 0 K, for perfectly ordered crystals, without zero-point energy, spin–orbit coupling, a Hubbard U or long-range dispersion forces. VASP gives the energies, forces and stresses, and our own optimiser moves the atoms and the cell, with the stress corrected for the finite cutoff."}, "structure": {"cell": {"a": 7.455, "b": 9.08, "c": 10.276}, "sites": [["Ba", "4a", 0.222, 0.1157, 0.4708], ["V", "4a", 0.0218, 0.7774, 0.6762], ["V", "4a", 0.203, 0.5055, 0.4843], ["O", "4a", -0.001, 0.2418, 0.6661], ["O", "4a", 0.0537, 0.6055, 0.5901], ["O", "4a", 0.0727, 0.3905, 0.3984], ["O", "4a", 0.092, 0.8731, 0.3419], ["O", "4a", 0.1552, 0.5999, 0.0646], ["O", "4a", 0.1821, 0.367, 0.8798], ["O", "4a", 0.1949, 0.8884, 0.6594], ["H", "4a", 0.0237, 0.8823, 0.2601], ["H", "4a", 0.1519, 0.7772, 0.3389]], "relaxed_in": "PBE", "starting_structure": "one from the Crystallography Open Database (Avtamonova et al., Izvestiya Akademii Nauk SSSR, Neorganicheskie Materialy, 1988), to which we added H by geometry", "before_relaxation": {"space_group": "P2_12_12_1", "cell": {"a": 7.412, "b": 9.011, "c": 9.741}, "sites": [["Ba", "4a", 0.2448, 0.0999, 0.4794], ["V", "4a", 0.0343, 0.7667, 0.6771], ["V", "4a", 0.2296, 0.4954, 0.4953], ["O", "4a", 0.0089, 0.2387, 0.6584], ["O", "4a", 0.054, 0.5894, 0.5916], ["O", "4a", 0.118, 0.3785, 0.396], ["O", "4a", 0.125, 0.861, 0.321], ["O", "4a", 0.1341, 0.6052, 0.0925], ["O", "4a", 0.144, 0.3736, 0.8959], ["O", "4a", 0.2213, 0.8639, 0.6709], ["H", "4a", 0.0615, 0.8351, 0.2348], ["H", "4a", 0.1735, 0.7696, 0.3637]]}}, "values": {"volume_Å3_per_atom": 14.49, "density_g_per_cm3": 3.37, "formation_energy_eV_per_atom": -2.249, "band_gap_eV": 3.1, "least_direct_gap_eV": 3.16, "magnetic_order": "none"}, "notes_on_the_results": {"notes": ["Relaxed BaV₂O₆·H₂O: space group P2_12_12_1, 48 atoms in the primitive cell, 14.49 Å³ per atom, 3.37 g/cm³", "Neighbours: Ba has 10 O at 2.75 to 3.26 Å. V1 and V2 have 4 O at 1.65 to 1.82 Å [VO₄ tetrahedron, uneven bonds, angles 106 to 113°]. O1, O3 and O5 have 1 V at 1.65 to 1.68 Å and 2 Ba at 2.81 to 2.94 Å. O2 has 2 V at 1.80 and 1.81 Å (144° apart) and 1 Ba at 3.25 Å. O4 has 2 H at 0.98 and 0.99 Å (106° apart) and 1 Ba at 2.75 Å. O6 has 2 V at 1.80 and 1.82 Å (151° apart). O7 has 1 V at 1.65 Å and 2 Ba at 2.84 and 3.26 Å. H1 and H2 have 1 O at 0.98 to 0.99 Å, and face 1 O at 1.78 to 1.85 Å (O–H···O 158 to 172°). The shortest V–V distance is 3.44 Å and Ba–V 3.54 Å.", "DFT ends in this structure both from the starting structure and from a learned potential's guess.", "Formation energy: −2.249 eV per atom, from bcc Ba (space group Im-3m), bcc V (space group Im-3m), O₂ molecules and H₂ molecules.", "Magnetism: no moments survive from a start with parallel spins.", "Band gap (PBE): 3.10 eV, indirect, from Γ to the zone-boundary point k = (0.5, 0.5, 0). The least direct gap is 3.16 eV, at Γ. Here k is in the reciprocal axes of the conventional cell."]}, "run_times": {"this_calculation": ["The learned potential PET-OMat, first guess at the structure, which DFT may not use (48 atoms): 13 s on 4 vCPUs (Intel Xeon).", "VASP, PBE single point, 3 runs (48 atoms): from 6.9 min (36 k-points) to 30 min (8 k-points, spin-polarised, light settings) on 32 vCPUs, summing to 44 min.", "The learned potential PET-OMat, finite-difference Hessian to precondition DFT's relaxation, 2 runs (48 atoms): 14 to 16 s each on 4 vCPUs (Intel Xeon).", "VASP, PBE relaxation, 2 runs (48 atoms, 8 k-points): 26 min (7 steps) and 50 min (18 steps) on 32 vCPUs.", "VASP, PBE single point with band energies (48 atoms, 3×3×3 k-mesh, bands at 67 k-points): 31 min on 32 vCPUs (AMD EPYC).", "Together these used 81 vCPU-hours."]}}